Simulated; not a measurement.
{"property": "how strain changes a hop's barrier", "host": "zinc-blende GaAs", "formula": "GaAs", "defect": "an interstitial Zn", "symbol": "Zn_i", "method": "Plane-wave PAW DFT, in a supercell of 256 sites with one k-point away from Γ, Gaussian smearing of 0.01 eV and no symmetry, at 0 K and without vibrations, dispersion or spin–orbit coupling. The starts are the lowest form and the highest saddle of the lowest path for long-range travel that a search with elastic bands had found in r²SCAN, without strain and with an older build. r²SCAN relaxed the atoms to 0.005 eV/Å without strain, and to 0.01 at each strain of the series. The saddle, to twice those forces, came from a minimum-mode search that tested its curvature and order once but not its ends, and was mostly followed by relaxations across that mode and our own Newton steps along it. HSE06 and PBEsol each moved the atoms again, without strain. Each method has its own lattice and elastic constants, and its cutoff's middle is 450 eV in r²SCAN, 390 eV in HSE06 and 390 eV in PBEsol. Each relaxed cell was searched for lower electronic states. A strained one starts from the unstrained structure and magnetic order, so another form may come lower under strain. Dipoles come from the stress less the perfect supercell's, averaged over the defect's own symmetry. Charged formation energies have Kumagai and Oba's correction, with r²SCAN's static permittivity and its slope in the strain. Their dipoles take the band edge's own slope, in place of the program's estimated offset. A barrier is a plain difference of energies.", "known_error": "This kind missed its check against measurements. The main methods missed five measured migration volumes, all small, by 93% of their mean size on average. Only one was in a host with a gap, germanium, where r²SCAN has the right sign but over twice the size. No saddle's anisotropy was checked. A migration volume can depend on the supercell's size, mostly in oxides and Ge. In r²SCAN a larger supercell changed 13 of 77 migration volumes by over 10% and 0.5 Å³, with a median of 19% among those. Ten of them were among the 32 in oxides, and two among the five in Ge.", "definitions": "Strain and stress are positive in tension. The conventional cell's a lies along x and its b in the plane of x and y, and tensors are listed as xx, yy, zz, yz, xz and xy. The elastic dipole is minus the formation energy's slope in the strain, with the atoms' chemical potentials fixed. The relaxation volume is that energy's slope in the pressure, where 1 Å³ is 6.24 meV/GPa. It's the crystal's change of volume at a fixed number of sites. An atom's listed neighbours are only its nearest, and may leave out bonds that are over about a tenth longer. A charged defect's values depend on where its electrons go, and have the Fermi level tied to the valence band's top unless they name the conduction band. Where a strain splits either edge, dipoles and slopes take its mean. The barrier is the saddle's energy over the lowest form's, which needn't lie beside it, and leaves out the defect's formation. The migration dipole is the saddle's less the mean over the lowest form's orientations, and a positive migration volume means that pressure raises the barrier. Under biaxial strain the crystal is a film on the named plane with a free face, and under uniaxial stress a bar along the named direction with free sides, both by linear elasticity. Slopes are for the printed orientation under each equivalent plane or direction. The series takes at each sign the one that lowers the energy most, as if the defect could turn, and does so for the form and the saddle separately, so it gives the easiest copy of this hop, which needn't be enough for long-range travel. The barrier's slopes hold only while a strain splits the lowest form's orientations by less than kT.", "notes": ["This charge needn't be the stable one at a given Fermi level."], "host_crystal": {"space_group": "F-43m", "a_b_c_Å": {"r²SCAN": [5.668, 5.668, 5.668], "HSE06": [5.684, 5.684, 5.684], "PBEsol": [5.659, 5.659, 5.659]}, "volume_per_atom_Å3": {"r²SCAN": 22.76, "HSE06": 22.95, "PBEsol": 22.66}, "bulk_modulus_GPa": {"r²SCAN": 72, "HSE06": 72, "PBEsol": 69}, "elastic_constants_in_r²SCAN_GPa": {"C11": 117, "C12": 50, "C44": 60}, "band_gap_eV": {"r²SCAN": 0.96, "HSE06": 1.28, "PBEsol": 0.43}, "gap_under_pressure_meV_per_GPa": {"r²SCAN": 110.7, "HSE06": 117.0, "PBEsol": 107.0}}, "lowest_form": {"charge": 2, "net_spin_μB": 0, "structure_in_r²SCAN": {"point_group_within_0.04_Å": "-43m", "in_words": "One Zn lies between the sites, with 4 As at 2.51 Å and 6 Ga at 2.94 Å.", "nearest_atoms_Å": ["Zn 0.00 0.00 0.00", "As 1.45 -1.45 -1.45", "As 1.45 1.45 1.45", "As -1.45 1.45 -1.45", "As -1.45 -1.45 1.45", "Ga 0.00 0.00 2.94", "Ga -2.94 0.00 0.00", "Ga 2.94 0.00 0.00", "Ga 0.00 -2.94 0.00", "Ga 0.00 2.94 0.00", "Ga 0.00 0.00 -2.94"]}, "Bader_charges_and_volumes_in_r²SCAN": "Zn +0.66 e and 13.1 Å³; the perfect host's As -0.77 e and 28.9 Å³; the perfect host's Ga +0.77 e and 16.6 Å³", "elastic_dipole_eV": {"r²SCAN": [8.5, 8.5, 8.5, 0.0, 0.0, 0.0], "HSE06": [8.5, 8.5, 8.5, 0.0, 0.0, 0.0], "PBEsol": [8.1, 8.1, 8.1, 0.0, 0.0, 0.0]}, "relaxation_volume_Å3": {"r²SCAN": 18.8, "HSE06": 18.8, "PBEsol": 18.8}, "relaxation_volume_with_the_Fermi_level_at_the_conduction_band_Å3": {"r²SCAN": 54.3, "HSE06": 56.3, "PBEsol": 53.1}}, "saddle": {"charge": 2, "net_spin_μB": 0, "structure_in_r²SCAN": {"point_group_within_0.04_Å": "3m", "in_words": "One Zn lies between the sites, with 3 Ga at 2.55 Å, 3 As at 2.57 Å and 1 Ga at 3.05 Å.", "nearest_atoms_Å": ["Zn 0.00 0.00 0.00", "Ga 1.17 1.17 -1.94", "Ga 1.17 -1.94 1.17", "Ga -1.94 1.17 1.17", "As -0.35 -0.35 2.53", "As 2.53 -0.35 -0.35", "As -0.35 2.53 -0.35", "Ga -1.76 -1.76 -1.76"]}, "Bader_charges_and_volumes_in_r²SCAN": "Zn +0.62 e and 13.3 Å³", "elastic_dipole_eV": {"r²SCAN": [8.1, 8.1, 8.1, -0.5, -0.5, -0.5], "HSE06": [8.4, 8.4, 8.4, -0.6, -0.6, -0.6], "PBEsol": [8.4, 8.4, 8.4, -0.4, -0.4, -0.4]}, "relaxation_volume_Å3": {"r²SCAN": 17.9, "HSE06": 18.7, "PBEsol": 19.3}, "relaxation_volume_with_the_Fermi_level_at_the_conduction_band_Å3": {"r²SCAN": 53.3, "HSE06": 56.2, "PBEsol": 53.6}}, "hop": {"largest_moves_between_its_ends": "Zn by (0.0, -2.8, -2.8) Å", "barrier_eV": {"r²SCAN": 0.44, "HSE06": 0.48, "PBEsol": 0.41}, "migration_dipole_eV": {"r²SCAN": [-0.4, -0.4, -0.4, -0.5, -0.5, -0.5], "HSE06": [-0.1, -0.1, -0.1, -0.6, -0.6, -0.6], "PBEsol": [0.2, 0.2, 0.2, -0.4, -0.4, -0.4]}, "migration_volume_Å3": {"r²SCAN": -1.0, "HSE06": -0.1, "PBEsol": 0.5}, "slopes_of_the_barrier": {"meV_per_%_of_biaxial_strain": {"(0 0 1), (0 1 0), (1 0 0)": {"r²SCAN": 5, "HSE06": 1, "PBEsol": -3}}, "meV_per_%_of_strain_under_uniaxial_stress": {"[1 1 0], [0 1 1], [1 0 1]": {"r²SCAN": 8, "HSE06": 6, "PBEsol": 3}, "[1 -1 0], [1 0 -1], [0 1 -1]": {"r²SCAN": -3, "HSE06": -5, "PBEsol": -6}}}, "classical_rates_with_an_assumed_prefactor_of_1e13_per_s": {"at_400_°C": {"log10_of_hops_per_s": {"r²SCAN": 9.7, "HSE06": 9.4, "PBEsol": 9.9}, "factor_at_1_GPa_of_pressure": {"r²SCAN": 1.1, "HSE06": 1.0, "PBEsol": 0.94}, "range_of_the_methods_in_decades": 0.5}}}, "agreement_of_the_methods": "Each of the defect's volumes and slopes has 3 methods. Of the 5 that aren't close to zero, they differ on the sign of 1 (the migration volume), and their range is a median 6% of the largest size.", "series_in_r²SCAN": {"hydrostatic_pressure": {"volume_change_%": [-1.5, 0.0, 1.5], "pressure_GPa": [1.13, 0.0, -1.05], "lowest_form": {"mean_distance_from_Zn_to_its_4_nearest_As_Å": [2.5, 2.508, 2.516]}, "saddle": {"mean_distance_from_Zn_to_its_3_nearest_Ga_Å": [2.54, 2.553, 2.568]}, "barrier_eV": [0.441, 0.445, 0.454]}, "biaxial_strain_on_(0 0 1)_unless_another_is_named": {"strain_%": [-2.0, -1.0, 0.0, 1.0, 2.0], "stress_GPa": [-2.68, -1.29, 0.0, 1.2, 2.31], "volume_change_per_unit_strain": 1.15, "lowest_form": {"mean_distance_from_Zn_to_its_4_nearest_As_Å": [2.496, 2.502, 2.508, 2.514, 2.52]}, "saddle": {"mean_distance_from_Zn_to_its_3_nearest_Ga_Å": [2.534, 2.542, 2.553, 2.564, 2.576]}, "barrier_eV": [0.435, 0.439, 0.445, 0.448, 0.446]}, "uniaxial_stress_along_[1 1 0]_unless_another_is_named": {"strain_%": [-1.0, 0.0, 1.0], "stress_GPa": [-1.26, 0.0, 1.19], "volume_change_per_unit_strain": 0.56, "lowest_form": {"mean_distance_from_Zn_to_its_4_nearest_As_Å": [2.505, 2.508, 2.511]}, "saddle": {"direction": ["[1 1 0]", null, "[1 -1 0]"], "mean_distance_from_Zn_to_its_3_nearest_Ga_Å": [2.551, 2.553, 2.56]}, "barrier_eV": [0.437, 0.445, 0.442]}}, "run_times": ["r²SCAN relaxation and search for lower states of the perfect supercell, in the DFT code (256 atoms): 281 s on 32 vCPUs (AMD EPYC).", "r²SCAN relaxation and search for lower states, in the DFT code (257 atoms): 351 s on 32 vCPUs (AMD EPYC).", "r²SCAN relaxations and searches for lower states under strain of the perfect supercell, in the DFT code, 4 runs (256 atoms): 476 to 838 s each on 32 vCPUs (AMD EPYC).", "r²SCAN relaxations and searches for lower states under strain, in the DFT code (257 atoms): 3,240 s on 32 vCPUs (Intel Xeon).", "r²SCAN saddle search and search for lower states, in the DFT code (257 atoms): 1,798 s on 32 vCPUs (Intel Xeon).", "r²SCAN saddle searches and searches for lower states under strain, in the DFT code (257 atoms): 8,187 s on 32 vCPUs (Intel Xeon).", "HSE06 relaxation and search for lower states of the perfect supercell, in the DFT code (256 atoms): 90 s on one H200.", "HSE06 relaxation and search for lower states, in the DFT code (257 atoms): 103 s on one H100.", "HSE06 saddle search and search for lower states, in the DFT code (257 atoms): 129 s on one H100.", "PBEsol relaxation and search for lower states of the perfect supercell, in the DFT code (256 atoms): 171 s on 32 vCPUs (AMD EPYC).", "PBEsol relaxation and search for lower states, in the DFT code (257 atoms): 355 s on 32 vCPUs (AMD EPYC).", "PBEsol saddle search and search for lower states, in the DFT code (257 atoms): 449 s on 32 vCPUs (Intel Xeon)."]}